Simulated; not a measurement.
{"formula": "VSe2F5", "space_group": "P-1", "property": "magnetic ground state among collinear orders", "method": {"name": "r²SCAN+U+rVV10 (U = 1 eV on V)", "program": "dft", "known_error": "On oxides and halides with a U in our tests, it told rightly whether a magnet has a net moment or is an antiferromagnet in 158 of 184, missed measured ordered moments by 0.3 μB on average, and gave an order to 10 of 11 that really have none. Its competing phases and elements may have used one too. Put on one zero, their energies agreed within 0.13 meV per atom in nine of ten, but about one magnetic run in fifty ended in another state."}, "notes": ["The moments are spins alone, and a site's is that within a sphere whose radius is about 0.4 of its atom's shortest bond.", "A label such as F2 counts that element's sites, in the structure's order.", "The crystal's structure is within 0.1 Å of space group C2/m.", "In our tests on five chlorides and bromides, the gap in r²SCAN with a U was up to 1.5 eV too narrow. We have tested no fluoride, whose gap may be several eV too narrow.", "A U can give moments to a compound with one d electron that really has none, as it does the metal SrVO₃, and VO₂, whose ions really pair."], "caution": "Some of these results are doubtful; see the notes after them.", "structure": {"cell": {"a": 3.729, "b": 5.662, "c": 6.331, "alpha": 91.44, "beta": 90.23, "gamma": 109.06}, "sites": [["V", "1a", 0, 0, 0], ["Se", "2i", 0.318, 0.6338, 0.5438], ["F", "1d", 0.5, 0, 0], ["F", "2i", 0.1595, 0.3214, 0.954], ["F", "2i", 0.0345, 0.0676, 0.293]], "relaxed_in": "r²SCAN+U+rVV10 (U = 1 eV on V)", "starting_structure": "a calculated one from the Alexandria database"}, "values": {"magnetic_order": "antiferromagnetic", "kind_of_order_is_decided_in_this_method": true, "net_moment_μB_per_formula_unit": 0.0, "site_moments_μB": {"V": [0.75, -0.75], "Se": [0.11, -0.11], "F2": [0.04, -0.04]}, "list_of_orders": [{"order": "the ground state's order (spins opposed in all of the V–V pairs at 3.73 Å, half at 5.67 Å and all at 6.33 Å)", "energy_meV_per_magnetic_atom": -22}, {"order": "spins opposed in all of the V–V pairs at 3.73 Å, half at 5.67 Å and none at 6.33 Å", "energy_meV_per_magnetic_atom": -22}, {"order": "spins opposed in half of the V–V pairs at 3.73 Å, 1/4 at 5.67 Å and none at 6.33 Å", "energy_meV_per_magnetic_atom": -10.7}, {"order": "spins opposed in none of the V–V pairs at 3.73 Å, all at 5.67 Å and all at 6.33 Å", "energy_meV_per_magnetic_atom": 0.0}, {"order": "parallel spins", "energy_meV_per_magnetic_atom": 0}]}, "ground_state": {"method": "r²SCAN+U+rVV10", "program": "dft", "energy_above_hull_meV_per_atom": 81}, "notes_on_the_results": {"notes": ["By their coarse meshes of k-points, the list's energies can be several meV off.", "The crystal's relaxation moved far from the starting structure.", "Spins are opposed in all of the V–V pairs at 3.73 Å. The spins form alternating (1 0 −1) layers, 3.1 Å apart. The pairs that F bridges at over 140° are V–F–V at 3.73 Å (180°), all opposed.", "This is the lowest state found from 12 collinear starts. The list's distances and energies, per V, are from rougher runs with fewer k-points, on the structure relaxed from parallel spins. With the two compared states relaxed and with the full k-points, this state lies 27 meV per V below parallel spins. The list leaves out further states, from 0.0 up.", "The electrons with a U may settle in several states, and this is the lowest that a search found in this cell."]}}